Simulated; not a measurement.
{"formula": "CaCo2SbN", "space_group": "Cmcm", "property": "Bader charges", "method": {"name": "r²SCAN, with Bader's analysis of the density", "program": "our DFT code", "known_error": "In our tests on over 100 crystals, our DFT code's and VASP's mean charges of an element differed by 0.01 e in the median, and by about 0.3 e at most, in perchlorates, where our DFT code's match a calculation with all the electrons."}, "notes": ["A Bader charge is not an oxidation state: in a salt it's usually smaller, and in an alloy it also counts how the atoms share the space.", "Our own script averages the atoms' charges, and gives any maximum of the density on a bond between two like atoms of a non-metal or metalloid to those atoms.", "Electrons between the atoms, as in an electride, count as an atom's unless the density has a maximum there.", "The values leave out spin–orbit coupling.", "The remaining notes are on the crystal's structure and ground state.", "r²SCAN can give a metal moments that are too large, or that the real one lacks, and can choose the wrong order.", "r²SCAN puts the magnetic metals Cr, Fe and Co too low in energy beside many of their compounds, so this crystal's energy above the hull may be too high."], "structure": {"cell": {"a": 3.869, "b": 11.712, "c": 6.872}, "sites": [["Ca", "4c", 0, 0.4615, 0.25], ["Co", "8f", 0, 0.1437, 0.0587], ["Sb", "4c", 0, 0.7349, 0.25], ["N", "4a", 0, 0, 0]], "relaxed_in": "r²SCAN", "starting_structure": "a calculated one from the Alexandria database"}, "values": {"mean_charges_e": {"Ca": 1.46, "Co": 0.16, "Sb": -0.39, "N": -1.39}, "mean_basin_volumes_Å3": {"Ca": 12.7, "Co": 13.6, "Sb": 24.2, "N": 13.8}}, "ground_state": {"method": "r²SCAN", "program": "our DFT code", "energy_above_hull_meV_per_atom": 36, "magnetic_order": "antiferromagnetic"}, "run_times": {"this_property": ["Our DFT code, r²SCAN single point with Bader charges (10 atoms, 800 k-points, spin-polarised): 94 s on 16 vCPUs (AMD EPYC)."]}}